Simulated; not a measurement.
{"formula": "Ni4Ir3", "space_group": "I4/mmm", "property": "surface energy and work function", "of": {"face": "(1 0 3)", "termination": "half a plane of Ir, with Ir at 0.34 Å and Ni at 0.72 Å beneath it as cut"}, "method": {"name": "r²SCAN on a slab", "program": "dft", "known_error": "In our r²SCAN tests on four faces of Fe and Ni, work functions were 0.25 to 1.0 eV too low, and Fe's mean surface energy matched measurement; other magnets' are untested."}, "notes": ["The slab was started in the crystal's magnetic order, and no other was tried at the face.", "The surface stress is rough: in our test on one face of a metal, it went from 0.8 to 1.9 N/m with the mesh and the thickness.", "The moments are sizes, for each element's outermost atoms, however deep those lie. Each is within a sphere whose radius is about 0.4 of its atom's shortest bond, so a change in that bond at the face changes the value by that alone.", "The cut leaves half of one plane on each side, and a face that ends in a whole plane can have very different values.", "The slab is bare and stoichiometric. A learned potential (PET-OMat) chose its cut and starting positions, from which r²SCAN relaxed it, with its middle held. A reconstruction may have been missed, and no other thickness was tried.", "The values leave out spin–orbit coupling.", "The remaining notes are on the crystal's structure and ground state.", "The magnetic orders were compared without spin–orbit coupling, which is strong on Ir, and can change which is lowest.", "r²SCAN can give a metal moments that are too large, or that the real one lacks, and can choose the wrong order."], "caution": "The crystal's structure or ground state is in some doubt; see the notes after the results.", "structure": {"cell": {"a": 2.654, "c": 24.546}, "sites": [["Ni", "4e", 0, 0, 0.1386], ["Ni", "4e", 0, 0, 0.4281], ["Ir", "2a", 0, 0, 0], ["Ir", "4e", 0, 0, 0.2887]], "relaxed_in": "r²SCAN", "starting_structure": "a calculated one from the Alexandria database", "slab": {"atoms": 70, "thickness_A": 12.6, "surface_cell": {"a": 2.65, "b": 25.8, "gamma": 90.0}}}, "values": {"surface_energy_J_per_m2": 2.56, "work_function_eV": 4.82, "tensile_surface_stress_averaged_over_directions_N_per_m": 2.2, "outer_atoms_move_out_from_slab_middle_A": {"Ir": -0.13}, "moment_within_spheres_of_topmost_atoms_μB": {"Ir": 0.81, "Ni": 0.96}, "their_moment_within_spheres_in_the_crystal_μB": {"Ir": 0.71, "Ni": 0.87}}, "ground_state": {"method": "r²SCAN", "program": "dft", "energy_above_hull_meV_per_atom": 76, "magnetic_order": "antiferromagnetic", "kind_of_order_is_decided_in_this_method": false}, "notes_on_the_results": {"notes": ["The cut breaks 23.4 Ni–Ir (2.58 to 2.59 Å), 23.4 Ni–Ni (2.49 to 2.65 Å) and 14.6 Ir–Ir (2.65 to 2.67 Å) bonds per nm², for the two new faces together.", "Another cut of this face gives 2.46 J/m².", "The remaining notes are on the crystal's structure and ground state.", "The magnetic order is undecided, since the lowest states are too close to rank with confidence."]}, "run_times": {"this_property": ["The learned potential PET-OMat, first guess at the structure, which DFT may not use (14 atoms): 7 s on 4 vCPUs (AMD EPYC).", "The learned potential PET-OMat, screening and relaxations of candidate slabs, 4 runs (at most 96 atoms): from 26 s (1 face) to 2.5 min (11 faces) on 16 vCPUs, summing to 4.7 min.", "r²SCAN relaxation in a fixed cell, 5 runs (spin-polarised, cell with vacuum): from 60 s (14 atoms, 196 k-points, 4 steps) to 24 min (70 atoms, 28 k-points, 5 steps) on 16 vCPUs (Intel Xeon), summing to 47 min.", "r²SCAN single point, 8 runs (spin-polarised): from 26 s (14 atoms, 1,323 k-points) to 18 min (70 atoms, 63 k-points, cell with vacuum) on 16 vCPUs (Intel Xeon), summing to 47 min.", "Together these used 26 vCPU-hours.", "These runs were for 5 cuts of its faces together."]}}